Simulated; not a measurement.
{"formula": "Nb2CrSi6", "space_group": "C222", "property": "magnetic moments under pressure", "method": {"name": "r²SCAN, from cells of slightly less and more volume with the shape and atoms relaxed, at 0 K", "program": "dft", "known_error": "In our tests of r²SCAN on three strongly magnetic metals, the net moment's fall with pressure was within 12% of the measured one in two of them, but three times too small in YFe₂, and in 29 crystals whose d ln m/d ln V was 1 or more, another meta-GGA found no magnetic order in half, and typically differed by a factor of two in the rest."}, "notes": ["The remaining notes are on the crystal's structure and ground state.", "r²SCAN puts the magnetic metals Cr, Fe and Co too low in energy beside many of their compounds, so one that has been made can seem unstable, most of all where that element is among its competing phases.", "r²SCAN can give a metal moments that are too large, or that the real one lacks, and can choose the wrong order."], "structure": {"cell": {"a": 4.646, "b": 8.229, "c": 6.49}, "sites": [["Nb", "4k", 0.25, 0.25, 0.668], ["Cr", "2a", 0, 0, 0], ["Si", "4g", 0, 0.344, 0], ["Si", "8l", 0.2453, 0.4222, 0.3276]], "relaxed_in": "r²SCAN", "starting_structure": "a calculated one from the Alexandria database"}, "values": {"log_moment_slope_with_log_volume": 4.27, "hydrostatic_bulk_modulus_GPa": 169}, "ground_state": {"method": "r²SCAN", "program": "dft", "energy_above_hull_meV_per_atom": 65, "magnetic_order": "antiferromagnetic"}, "notes_on_the_results": {"notes": ["With 2% less and more volume (steps of 0.02 in ln V), and the shape and atoms relaxed, in the same magnetic order, the pressure changes by +3.53 and −3.22 GPa, which is a bulk modulus of 169 GPa. Each 1% of volume changes a by 0.35%, b by 0.38% and c by 0.27%.", "The integral of the spin density's size, which is 0.24 μB per atom, changes by −8.57% when squeezed and by +8.51% when stretched, so d ln m/d ln V is 4.27."]}, "run_times": {"this_property": ["r²SCAN relaxation in a fixed cell, 6 runs (18 atoms, 384 k-points, spin-polarised): from 21 s (1 step) to 1.7 min (4 steps) on 16 vCPUs, summing to 6.4 min."]}}